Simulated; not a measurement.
{"formula": "Sc4AuIn3", "space_group": "P4/mmm", "property": "optical response and colour of a metal", "method": {"name": "r²SCAN", "program": "dft", "known_error": "In our tests on 21 metals, its reflectance near 633 nm missed the measured one by 4 percentage points in the median, but by 19 to 28 in copper, TiN and AuAl₂, and in an earlier test by 38 in VN."}, "notes": ["The spectrum is that of independent particles, without local fields or spin–orbit coupling. The free electrons' damping isn't calculated, but taken as 0.1 eV. The transitions between bands are smeared by 0.1 eV, and their lifetimes, which would smooth peaks and dips, are left out.", "A reflectance is a flat surface's at normal incidence, and the colour is that of its mirror reflection in daylight. They and ε are means over polarisations. The film is free-standing and has that mean ε, and the sunlight is AM1.5G. The sphere is far smaller than the wavelength, and a value for a range is a mean over photon energy.", "These are the figures of the magnetic order that is given, and can change much with that order. The plasma energy and colour can be far off if the moments are false.", "The lowest plasmon is taken as the first energy at which ε₁ rises through zero with an ε₂ under 2, or under 5 if that zero is sharp. The strongest peak of energy loss can lie far higher. Over 8 eV ε₁ often grazes zero, so the plasmon can be many eV wide, and another zero could have counted. Its energy hasn't been tested against measurement."], "caution": "The crystal's structure or ground state is in some doubt; see the notes after the results.", "values": {"unscreened_plasma_energy_of_free_electrons_eV": 3.79, "least_unscreened_plasma_energy_over_polarisations_eV": 3.63, "polarisation_of_plasmon_and_onset": "along c", "lowest_plasmon_eV": 12.59, "interband_onset_eV": null, "reflectance_percent": {"450 nm": 49, "550 nm": 48, "633 nm": 48, "650 nm": 48}, "permittivity_at_633_nm": {"ε1": 2.1, "ε2": 16}, "interband_ε2": {"0.5 eV": 40, "0.75 eV": 32, "1 eV": 32, "1.25 eV": 24, "1.5 eV": 17, "2 eV": 16, "3 eV": 12, "5 eV": 11}, "colour_CIELAB": {"L*": 75, "a*": -1, "b*": -1, "C*": 1}, "sunlight_absorbed_by_an_opaque_piece_percent": 46, "daylight_through_a_10_nm_film_percent": 27, "width_of_hyperbolic_range_eV": 0.0, "absorption_of_a_small_sphere_in_water_um2_per_um3": {"400 to 700 nm": 17, "700 to 1350 nm": 7.0}, "mean_interband_ε2_from_800_to_2500_nm": 29}, "structure": {"cell": {"a": 3.279, "c": 16.118}, "sites": [["Sc", "2g", 0, 0, 0.1091], ["Sc", "2g", 0, 0, 0.3694], ["Au", "1c", 0.5, 0.5, 0], ["In", "1d", 0.5, 0.5, 0.5], ["In", "2h", 0.5, 0.5, 0.2391]], "relaxed_in": "r²SCAN", "starting_structure": "a calculated one from the Alexandria database"}, "ground_state": {"method": "r²SCAN", "program": "dft", "energy_above_hull_meV_per_atom": 27, "magnetic_order": "antiferromagnetic", "kind_of_order_is_decided_in_this_method": false}, "notes_on_the_results": {"notes": ["The free electrons' plasma energy is 3.79 eV (3.6 across c and 4.1 along c). The plasmon is given for light polarised along c, where the crystal conducts best. That polarisation's ε₁ first rises through zero at 1.66 eV, but with an ε₂ of 14 that is too damped to count as a plasmon. The lowest zero that is sharp, or has little loss, is the plasmon at 12.59 eV.", "Up to 8 eV, the mean ε₂ of the transitions between bands has a local peak of 12 at 5.2 eV. For light polarised along c, the ε₂ of the transitions between bands is already over 1 at 0.3 eV, the lowest energy that is looked at, so no onset is given. A clear window, in which it stays under 1 just above the plasmon, is looked for only where the plasmon lies under 5 eV.", "At 633 nm, depending on the polarisation, it reflects 49% across c and 46% along c, a contrast of 3 points.", "Between 0.5 and 5 eV, a small sphere of it in water absorbs with its most prominent peak at 3.68 eV, where its cross-section for each volume is 39 μm² per μm³ and ε is −0.33 + 8.5i for the polarisation that absorbs most. The sphere's plasmon needs ε₁ near −3.5 and a small ε₂.", "From 2.48 eV to 3.72 eV, ε₁ is negative for one polarisation and positive for another, and that is the widest of several such stretches. But to count as hyperbolic it has to be larger in size than ε₂ in both, and no such range is 0.05 eV wide. Within that stretch it comes nearest at 3.53 eV, where ε is −1.2 + 9.1i across c and 1.1 + 8.7i along c.", "The remaining notes are on the crystal's structure and ground state.", "The magnetic order is undecided, since the lowest states are too close to rank with confidence. DFT often gives a metal weak moments that the real one lacks, so this one's may not be real."]}, "run_times": {"this_property": ["r²SCAN single point with independent-particle optics (8 atoms, 484 k-points, 242-point k-mesh for the optics, 123 bands, k·p interpolation between the k-points, spin-polarised): 3.2 min on 4 vCPUs (AMD EPYC)."]}}